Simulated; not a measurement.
{"formula": "Mg2ZnBi2", "space_group": "Ibam", "property": "lattice thermal conductivity", "of": {"temperature_K": 300}, "method": {"name": "the phonons' Boltzmann equation with three-phonon, four-phonon and isotope scattering but none by electrons, and wave-like tunnelling between branches, on forces from r²SCAN+rVV10", "program": "The DFT code, phono3py 4.13 and FourPhonon 1.3, with our own scripts for the force constants", "known_error": "In our test on six metals, against the lattice's part in published calculations that have the electrons' scattering, three came within 15% and three were about 2 to 4 times too high, and four carbides and nitrides that we checked for their high values were 4 to 9 times too high."}, "notes": ["The crystal is taken as perfectly ordered, and any mixing of its elements on one kind of site, as in a solid solution, would usually lower the conductivity, and greatly if their masses differ widely.", "The conductivity is a mean over directions, for the perfect lattice as it is at 0 K, whether or not that survives to this temperature.", "The force constants were fitted to the forces in 128 randomly displaced supercells, without the long-range forces of Born charges, which need a gap.", "The strongest bonds set the cubic forces' share, which says little of a loosely held atom.", "The carriers' medians are weighted by the heat that each mode carries, and that of the free path needn't be the product of the other two. These medians follow whichever modes still carry the heat, so more scattering can raise them.", "Branches are counted from the lowest at each wavevector.", "The phonons' mesh has 990 wavevectors, and a listed mode's share of the heat is that of all its equivalent wavevectors together. The modes nearest Γ also stand for the longer waves that the mesh misses, so their shares, and those of the lowest frequencies, depend on the mesh.", "Tunnelling between branches is in the conductivity, and is left out of the shares of the heat and of the medians.", "The heat capacity and the diffusivity too are the vibrations' alone.", "The supercells' electrons are smeared by 0.2 eV, which weakens any anomaly that comes from the Fermi surface.", "Wavevectors q are in the reciprocal axes of the conventional cell. After ≡ comes the shortest equivalent one.", "The vibrations are calculated without spin–orbit coupling, which can shift them with such heavy atoms."], "caution": "Some of these results are doubtful; see the notes after them.", "values": {"conductivity_W_per_m_K": 1.1, "conductivity_by_axis_W_per_m_K": {"a": 1.2, "b": 0.78, "c": 1.3}, "isotopically_pure_conductivity_W_per_m_K": 1.1, "conductivity_in_100_nm_grains_W_per_m_K": 0.78, "conductivity_by_axis_within_one_100_nm_grain_W_per_m_K": {"a": 0.89, "b": 0.52, "c": 0.94}, "frequency_below_which_heat_is_carried_in_100_nm_grains_cm-1": {"50%": 29, "90%": 61}, "percent_of_heat_by_the_lowest_three_branches_in_100_nm_grains": 71, "lattice_thermal_diffusivity_mm2_per_s": 0.68, "isochoric_heat_capacity_MJ_per_m3_K": 1.6, "heat_carriers": {"median_free_path_nm": 30, "median_speed_km_per_s": 1.5, "median_lifetime_ps": 17, "percent_of_heat_capacity_that_carries_half_the_heat": 0.46}, "frequency_below_which_heat_is_carried_cm-1": {"50%": 24, "90%": 54}, "percent_of_heat_by_frequency_cm-1": {"0 to 10": 5, "10 to 20": 31, "20 to 30": 27, "30 to 40": 14, "40 to 50": 9, "50 to 60": 6, "60 to 70": 2, "70 to 80": 1, "over 80": 5}, "percent_of_heat_by_branch": {"1": 22, "2": 33, "3": 24, "4": 5, "5": 3, "6": 3, "7 to 30": 10}, "modes_that_carry_the_most_heat": [{"branch": 3, "at": "q = (1/9, 0, 1/11)", "equivalent_wavevectors": 4, "frequency_cm-1": 24, "speed_km_per_s": 3.0, "lifetime_ps": 32, "percent_of_heat": 3.2}, {"branch": 3, "at": "q = (1/9, 0, 0)", "equivalent_wavevectors": 2, "frequency_cm-1": 16, "speed_km_per_s": 3.0, "lifetime_ps": 57, "percent_of_heat": 3.2}, {"branch": 3, "at": "q = (1/9, 1/5, 1/11)", "equivalent_wavevectors": 8, "frequency_cm-1": 29, "speed_km_per_s": 2.9, "lifetime_ps": 17, "percent_of_heat": 2.8}, {"branch": 2, "at": "q = (0, 1/5, 1/11)", "equivalent_wavevectors": 4, "frequency_cm-1": 13, "speed_km_per_s": 1.8, "lifetime_ps": 78, "percent_of_heat": 2.6}, {"branch": 2, "at": "q = (0, 1/5, 0)", "equivalent_wavevectors": 2, "frequency_cm-1": 11, "speed_km_per_s": 1.9, "lifetime_ps": 110, "percent_of_heat": 2.6}, {"branch": 2, "at": "q = (0, 0, 1/11)", "equivalent_wavevectors": 2, "frequency_cm-1": 11, "speed_km_per_s": 2.0, "lifetime_ps": 100, "percent_of_heat": 2.6}, {"branch": 1, "at": "q = (0, 1/5, 0)", "equivalent_wavevectors": 2, "frequency_cm-1": 7, "speed_km_per_s": 1.3, "lifetime_ps": 220, "percent_of_heat": 2.5}, {"branch": 2, "at": "q = (1/9, 1/5, 0)", "equivalent_wavevectors": 4, "frequency_cm-1": 15, "speed_km_per_s": 1.9, "lifetime_ps": 59, "percent_of_heat": 2.4}], "heat_capacity_weighted_anharmonic_linewidth_percent_of_frequency": 6.5, "cubic_forces_at_classical_thermal_displacements_percent_of_harmonic": 26, "four_phonon_percent_of_heat_carrying_phonons_scattering": 14, "tunnelling_percent_of_conductivity": 11}, "structure": {"cell": {"a": 6.957, "b": 12.365, "c": 5.817}, "sites": [["Mg", "8j", 0.1588, 0.3977, 0], ["Zn", "4a", 0, 0, 0.25], ["Bi", "8j", 0.2356, 0.1467, 0]], "relaxed_in": "r²SCAN+rVV10", "starting_structure": "a guess, made by putting other elements into another crystal's structure, and relaxing or resizing it with learned potentials"}, "ground_state": {"method": "r²SCAN+rVV10", "program": "dft", "energy_above_hull_meV_per_atom": 57, "magnetic_order": "none"}, "notes_on_the_results": {"notes": ["In r²SCAN+rVV10 the crystal has no gap, or one of under 0.1 eV. Heat that electrons carry, which is most of a good metal's, is left out, and so is their scattering of phonons. In our test, InAs, InSb and black phosphorus, whose calculated gaps are under 0.1 eV, came within 13% of their measured conductivities. Cu, TiC and θ-TaN came within 15% of the lattice's part in published calculations that have that scattering, but W was 4 times as high. Al was about 2 to 3.5 times as high as published even without it. TiN, HfN, TaC and NbC, which were checked for their high values, were 4 to 9 times as high as published lattice parts.", "The conductivity would be 16% higher without four-phonon scattering, and 1% lower in the relaxation-time approximation.", "Our own correction for the longest sound waves, which phono3py's mesh samples poorly, gives 14% of the conductivity.", "The grains' walls are taken to scatter every phonon. The conductivity in grains includes 0.12 W/(m K) of tunnelling, which was calculated again with the walls' scattering added to the modes' widths. The values by axis within one grain include tunnelling.", "Tunnelling isn't calculated again for the mean values without four-phonon scattering and with one isotope of each element, but is held at 0.12 W/(m K).", "By the fitted force constants, the lowest optical mode at Γ is 40 cm⁻¹, moving the atoms mostly along c, with 89% of its kinetic energy on Bi; and the lowest mode of the waves that double the cell, at the zone-boundary point q = (0, 0, 1) ≡ (0, 1, 0), is 22 cm⁻¹, moving the atoms mostly along a, with 77% of its kinetic energy on Bi and 14% on Zn. Under 40 cm⁻¹ the fit can be off by tens of cm⁻¹, and can hide a weak instability. A mode can be low because its atoms are heavy, so these shares needn't show which atom is held most loosely.", "At 300 K its phonons are strongly damped. Heat then also shifts their frequencies, which is left out, and can change the value by a third or more.", "A separate calculation of its harmonic spectrum, by frozen waves, found no imaginary mode at its own wavevectors.", "The remaining notes are on the crystal's structure and ground state.", "Another structure of this formula, one built by analogy with a form of Mg₂ZnAs₂, in space group P3m1, lies 8 meV per atom below the crystal.", "Spin–orbit coupling takes the ground state's density of states at the Fermi level from 0.16 to 0.23 per eV per atom."]}, "run_times": {"this_property": ["Drawing of randomly displaced supercells: 2 s on 4 vCPUs (AMD EPYC).", "r²SCAN+rVV10 single point, 132 runs: from 14 s (30 atoms, 20 k-points) to 64 s (50 atoms, 50 k-points) on 16 vCPUs (AMD EPYC), summing to 64 min.", "phono3py and FourPhonon, phonon Boltzmann transport with three-phonon scattering and randomly sampled four-phonon processes, after a fit of force constants to given forces (10 atoms, 990 three-phonon q-points): 3.7 min on 16 vCPUs (AMD EPYC).", "Together these used 18 vCPU-hours."]}}